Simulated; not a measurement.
{"step": "SiH4* → SiH3* + H*", "covered_by": "I*, 9 in the cell, or 6.7 a nm²", "face": "Mo₃Si(110)", "about": "Part of a network of reactions for the thermal atomic layer deposition of Mo3Si on itself. The slab was cut from the crystal at rev-vdW-DF2's lattice (a = 4.891 Å), and is 6.7 Å thick, with its lowest 44% of atoms held and Si outermost. In rev-vdW-DF2 it had the lowest surface energy of 15 endings of 5 low-index faces that aren't polar, each in its smallest cell, at chemical potentials midway between those of the film's equilibria with its two neighbouring solids. In rev-vdW-DF2's tests of this slab with Cl, CO and an adatom, a finer k-mesh than the energies' moved an energy of adsorption by up to 0.008 eV (0.5%), a wider cell (where the site was the same) by 0.005 eV (0.3%), and more held layers by 0.05 eV (3.1%), where the percentages are of those energies' mean size.", "method": "Plane-wave PAW DFT in our DFT code. rev-vdW-DF2 made the structures and vibrations, from starts that learned potentials proposed, and r²SCAN+rVV10, optB88-vdW and RPBE are single points on those structures. optB88-vdW is close kin to rev-vdW-DF2, so their agreement shows little. RPBE has no dispersion, so it binds large fragments too weakly, to the slab and to each other. A star marks what is adsorbed. Energies are electronic, with no zero-point energy unless they say so. PET-MAD ran with D3 dispersion. The slab is Mo48Si24, with its lowest 32 atoms held, in a cell of 1.35 nm² by 22.5 Å, with a dipole correction. Its k-mesh is 2×2 shifted for structures and 3×3 shifted for energies, which are extrapolated from a Gaussian smearing of 0.2 eV. Each energy had a search for lower electronic states. rev-vdW-DF2's also tested for a magnet, and the other methods have spin only where it found one. In a bond or a structure the slab's atoms are marked (s) and the layer's (l), and z is from the slab's highest atom under the layer alone. Atoms count as bonded within 1.22 times the sum of their covalent radii plus 0.1 Å, and hollows of different stacking aren't told apart. Wavenumbers are with the slab held still, so by the reduced mass the stretch of a bond to one of its atoms is too low, by up to about half where that atom is much the lighter. The layer is held still too, so the stretch of a heavy atom's bond to one of its light atoms can be several times too low. The layer's copies are spectators, and whatever the equation names is added to them. Every structure has that same count, which stay whole on the slab but are arranged anew, and its energy is taken against the layer alone, as its own search arranged it, which needn't be the lowest way. What is added can squeeze the spectators into the rest of a small cell, which can cost more than on a wide face at this coverage. Only a metal atom that is added, bare or in a complex, may bond to spectators, and not if one of its ligands is their like. Any other bond to one counts as another species, and so as another step. Whether such a layer would form, or last at a process's temperature, isn't tested here. Each reactant and product is at its lowest found, in a cell of its own with the whole layer. But SiH4* was sought by landing the free molecule, so a lower form may lie behind a barrier. A path may pass through such a form, and the values still count from the given one.", "the_layer_alone_in_rev-vdW-DF2": {"copies_by_their_bonds": {"I to 1 Mo and 1 Si": 7, "I to 1 Mo": 1, "I to 1 Si": 1}}, "search": "The learned potential PET-MAD began 18 scans and 40 guesses with the bonds half made, tried tops in 80 further arrangements of the spectators, and refined the lowest. DFT tried 3 of its lowest paths, and a lower one may exist. Moves between sites, of the spectators too, are taken to be faster than the step.", "known_errors": ["Against 15 barriers of small molecules on Ru, Rh, Ir and NiAl, derived from measurements (three are those of functionals that match molecular beams, one of them RPBE), the mean absolute error was 0.41 eV (46% of the mean size) in rev-vdW-DF2, 0.50 (55%) in r²SCAN+rVV10, 0.35 (39%) in optB88-vdW and 0.16 (18%) in RPBE. On average rev-vdW-DF2 put the 7 from the gas 0.56 eV (77%) too low, the 5 splittings on the surface 0.29 eV (31%) too low and the 3 recombinations 0.28 eV (22%) too high. In rev-vdW-DF2, 29 differences between them of over 0.2 eV (0.87 on average) were 58% off, and 86% had the right sign. So rev-vdW-DF2 missed our pass mark (0.2 eV and 25%, with differences under 50% off and 85% right in sign). RPBE met it. Trends between faces are barely tested. No measured case had a halogen, a precursor or a large ligand, or was on Mo or a silicide.", "That check is of clean faces. Among spectators only two values were checked, water's binding among O on Ru and CO's barrier to burning among O on Rh (with 0.44 of a layer, against the measured 0.5), and the mean absolute error was 0.18 eV (20% of the mean size) in rev-vdW-DF2, 0.33 (37%) in r²SCAN+rVV10, 0.18 (21%) in optB88-vdW and 0.27 (30%) in RPBE. These are too few for a pass.", "A lower arrangement may exist. A fragment that is no step's reactant has seldom had such a start.", "Of 161 random states and tops on covered faces, a search twice as long from another seed found one lower by over 0.1 eV for 29 (18%), by 1.12 eV at most, and only a higher one for 25. It found one for 1 of the 2 that had none.", "In 14 random cases with no spin in the narrower cells, VASP's r²SCAN+rVV10 gave the saddles' heights over their two ends within 0.008 eV of this program's on average (1.0% of their mean size), and 0.04 eV at worst."], "outcome": "The top is a saddle that was converged on DFT's forces, with a negative curvature along its mode. DFT relaxations from its two sides gave the structures before and after it. Those could stop at 0.05 eV/Å, so either may be a shelf and no true minimum.", "top_above_the_reactants_eV": {"covered": {"rev-vdW-DF2": 0.85, "r²SCAN+rVV10": 0.86, "optB88-vdW": 1.05, "RPBE": 1.52, "range": "0.67 eV, 63% of their mean size (0.20 eV without RPBE)"}, "clean": {"rev-vdW-DF2": 0.2, "r²SCAN+rVV10": 0.23, "optB88-vdW": 0.21, "RPBE": 0.2}}, "top_above_the_free_molecule_eV": {"covered": {"rev-vdW-DF2": 0.67, "r²SCAN+rVV10": 0.66, "optB88-vdW": 0.81, "RPBE": 1.61, "range": "0.95 eV, 101% of their mean size (0.15 eV without RPBE)", "signs": "agree"}, "clean": {"rev-vdW-DF2": -1.19, "r²SCAN+rVV10": -1.29, "optB88-vdW": -1.05, "RPBE": -0.63}}, "top_above_the_products_eV": {"covered": {"rev-vdW-DF2": 0.55, "r²SCAN+rVV10": 0.52, "optB88-vdW": 0.57, "RPBE": 0.52, "range": "0.05 eV, 9% of their mean size (0.05 eV without RPBE)"}, "clean": {"rev-vdW-DF2": 0.07, "r²SCAN+rVV10": 0.17, "optB88-vdW": -0.04, "RPBE": -0.03}}, "reaction_energy_eV": {"covered": {"rev-vdW-DF2": 0.3, "r²SCAN+rVV10": 0.34, "optB88-vdW": 0.49, "RPBE": 1.0, "range": "0.70 eV, 131% of their mean size (0.19 eV without RPBE)", "signs": "agree"}, "clean": {"rev-vdW-DF2": 0.13, "r²SCAN+rVV10": 0.06, "optB88-vdW": 0.25, "RPBE": 0.23}}, "rise_of_the_top_from_the_clean_face_eV": {"rev-vdW-DF2": 1.86, "r²SCAN+rVV10": 1.94, "optB88-vdW": 1.85, "RPBE": 2.25, "range": "0.40 eV, 20% of their mean size (0.09 eV without RPBE)", "signs": "agree"}, "rates": {"about": "By transition-state theory, at kT/h over the highest in free energy of the top and the two sides, with no tunnelling, diffusion or count of equivalent paths. Where two fragments meet, a constant is per site, and is to be multiplied by both coverages. The adsorbate's atoms vibrate harmonically on a rigid slab, with imaginary modes and those under 50 cm⁻¹ raised to that, which understates the entropy of what is loosely bound. They leave out the layer's own vibrations and the entropy of its arrangements.", "°C": [200, 300, 400], "forward": {"rev-vdW-DF2_zero_point_change_to_the_top_eV": -0.08, "rev-vdW-DF2_prefactor_over_the_top_at_300_°C_per_s": "2.6e+10", "log10_rate_constant_per_s": {"rev-vdW-DF2": [2.2, 3.6, 4.6], "r²SCAN+rVV10": [2.1, 3.6, 4.6], "optB88-vdW": [0.0, 1.8, 3.1], "RPBE": [-4.9, -2.3, -0.4], "range": [7.1, 5.9, 5.0], "range_without_RPBE": [2.2, 1.8, 1.5]}}, "backward": {"rev-vdW-DF2_zero_point_change_to_the_top_eV": -0.09, "rev-vdW-DF2_prefactor_over_the_top_at_300_°C_per_s": "1.3e+13", "log10_rate_constant_per_s": {"rev-vdW-DF2": [8.1, 9.1, 9.8], "r²SCAN+rVV10": [8.5, 9.4, 10.0], "optB88-vdW": [8.0, 9.0, 9.6], "RPBE": [8.5, 9.4, 10.0], "range": [0.5, 0.4, 0.4], "range_without_RPBE": [0.5, 0.4, 0.4]}}, "from_the_gas": {"about": "Of an ideal gas that is trapped at every collision, and then either leaves or takes this step, on 15 sites a nm². It assumes a free way to where the path begins, which may be a ready hole in the layer, so the real chance may be orders of magnitude lower.", "collisions_per_site_and_s_at_10_Pa": [14000.0, 13000.0, 12000.0], "log10_chance_per_collision_if_the_way_in_is_free": {"rev-vdW-DF2": [-9.9, -8.6, -7.7], "r²SCAN+rVV10": [-9.7, -8.5, -7.6], "optB88-vdW": [-11.3, -9.8, -8.7], "RPBE": [-19.9, -16.9, -14.7], "range": [10.2, 8.4, 7.1], "range_without_RPBE": [1.6, 1.3, 1.1]}}}, "in_rev-vdW-DF2": {"apart": {"SiH4*": "it lies clear of the slab", "H*": "H to 3 Mo", "SiH3*": "Si to 1 Mo and 1 Si; H to 1 Mo"}, "along_the_path": {"before": {"eV_against_the_top_on_the_structures_mesh": -0.17, "parting_Si1–H5_Å": 1.77, "bonded": "Si to 1 Mo and 1 Si; H to 1 Si; H to 1 Mo"}, "top": {"eV_against_the_top_on_the_structures_mesh": 0.0, "parting_Si1–H5_Å": 2.6, "bonded": "Si to 1 Mo and 1 Si; H to 1 Si; H to 1 Mo and 1 Si"}, "after": {"eV_against_the_top_on_the_structures_mesh": -0.02, "parting_Si1–H5_Å": 2.79, "bonded": "Si to 1 Mo and 1 Si; H to 1 Si; H to 2 Mo"}}, "at_the_top": {"bonds_to_the_slab_Å": {"Si1–Si(s)": [2.47], "Si1–Mo(s)": [2.53], "H2–Si(s)": [1.71], "H5–Mo(s)": [1.82], "H5–Si(s)": [1.9]}, "own_bonds_Å": {"Si1–H2": 1.66, "Si1–H3": 1.5, "Si1–H4": 1.48}, "bader_charge_e": -0.62, "bader_charges_e": {"Si1": 1.68, "H2": -0.71, "H3": -0.62, "H4": -0.62, "H5": -0.35}, "work_function_eV": {"the_layer_alone": 4.97, "with_it": 5.05}, "wavenumbers_cm-1": "264i 116 214 282 373 440 495 550 737 881 1189 1433 1489 2117 2191", "to_the_nearest_spectators_Å": ["H2–I(l) 2.85", "H5–I(l) 3.28", "H5–I(l) 3.32"], "structure_Å": "Si1 0.00 0.00 1.66; H2 1.62 -0.30 1.45; H3 0.13 1.36 2.28; H4 -0.08 -1.02 2.74; H5 -2.33 0.28 0.53; Mo(s) -0.99 0.00 -0.67; Si(s) 1.44 -0.78 -0.18; Si(s) -2.47 2.02 -0.22; I(l) 3.47 -2.37 2.08; I(l) -3.71 2.95 1.83; I(l) -5.32 -0.38 1.83"}}, "notes": ["SiH4* is bound differently on the clean face (Si to 2 Mo and 2 Si; H to 1 Mo (×2)), so the two faces' values are of unlike states.", "Where a top lies below the reactants or the products, the barrier is only the rise to the higher of those."], "doubts": ["Some of these results are doubtful; see the notes after them."], "notes_on_the_results": {"doubts": ["In rev-vdW-DF2 1 of 5 starts of SiH4* didn't stay as they were. The lowest of those became SiH3* + H*, 0.62 eV above the given state, which may be short-lived."]}, "run_times": ["a search for a fragment's layers with the learned potential PET-MAD (84 atoms): 1,198 s on 16 vCPUs (AMD EPYC).", "anneals by molecular dynamics, and relaxations with a learned potential, and not DFT (81 atoms): 72 s on one shared H100.", "relaxations with a learned potential, and not DFT (81 atoms): 2 s on one shared H100.", "rev-vdW-DF2 relaxation of a slab in our DFT code, 5 runs (81 atoms): 75 to 107 s each on 16 vCPUs (AMD EPYC).", "rev-vdW-DF2 single point on a slab in our DFT code, with a search for lower electronic states, 3 runs (81 to 86 atoms): 25 to 450 s each on 16 vCPUs (AMD EPYC).", "a search for a fragment's poses with the learned potential PET-MAD (77 atoms): 244 s on 16 vCPUs (AMD EPYC).", "a search for a step's saddles with the learned potential PET-MAD, 2 runs (77 to 86 atoms): 805 to 1,452 s each on 16 vCPUs (AMD EPYC).", "a search for a fragment's poses among spectators with the learned potential PET-MAD (86 atoms): 558 s on 16 vCPUs (Intel Xeon).", "rev-vdW-DF2 search for a saddle and its ends in our DFT code, with the learned potential PET-MAD choosing the steps (86 atoms): 772 s on 16 vCPUs (AMD EPYC).", "r²SCAN+rVV10 single point on a slab in our DFT code, with a search for lower electronic states, 2 runs (81 to 86 atoms): 173 to 224 s each on 16 vCPUs (AMD EPYC).", "optB88-vdW single point on a slab in our DFT code, with a search for lower electronic states, 2 runs (81 to 86 atoms): 84 to 179 s each on 16 vCPUs (AMD EPYC, Intel Xeon).", "RPBE single point on a slab in our DFT code, with a search for lower electronic states, 2 runs (81 to 86 atoms): 57 to 72 s each on 16 vCPUs (AMD EPYC, Intel Xeon).", "rev-vdW-DF2 force constants of an adsorbate by finite differences in our DFT code (86 atoms): 1,112 s on 16 vCPUs (AMD EPYC)."]}